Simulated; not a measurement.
{"material": "a (100) superlattice of rutile TiO₂ and SnO₂, with 3 and 1 planes of cations in turn, stress-free", "wanted": "its permittivity, soft modes and gap, as a capacitor's dielectric", "series": ["a (hkl) superlattice of rutile TiO₂ and SnO₂, with 3 and 1 planes of cations in turn, stress-free: the layers' plane changes", "a (100) superlattice of rutile TiO₂ and SnO₂, stress-free: the number of planes of each changes", "a (100) superlattice of rutile TiO₂ and another oxide, with 3 and 1 planes of cations in turn, stress-free: that oxide changes"], "method": "Plane-wave PAW DFT in VASP 6.6.1 (a patched build, r10), at 0 K and without spin, in a neutral periodic cell, Ti₁₂Sn₄O₃₂. It has a cutoff of 600 eV, mostly the GW potentials, a correction for Pulay stress, and 8 k-points, moved a quarter of a step off Γ. The learned potential PET-MAD searched for distortions from 34 shaken starts, and PBEsol relaxed its lowest minimum. Each functional relaxed the atoms and the lattice itself, and went on downhill wherever a vibration at Γ was unstable, alone or with a strain, whose stiffness was taken from the learned potential. So only distortions with this cell's period were tried. Force constants are by central differences: along all 141 directions in PBEsol, and along the soft and polar ones (24 in r²SCAN+rVV10 and 14 in the LDA) in the others, with PBEsol's between the rest. Optical permittivities and Born charges are by perturbation theory, which VASP doesn't have for meta-GGAs. So each permittivity that is labelled r²SCAN+rVV10 has that functional's structure and forces, but PBEsol's optical part and Born charges on that structure. For fields of 1 MV/cm, the atoms are relaxed at fixed strain under the field's forces on their zero-field Born charges, with the symmetry that the field leaves. Gaps are on a finer mesh through Γ. A hybrid's is for the r²SCAN+rVV10 structure, as PBEsol's gap there plus the hybrid's change from it on a coarse mesh. The dielectric-dependent hybrid is PBE0 with its share of exact exchange set to 1 over PBEsol's mean optical permittivity there.", "definitions": "Permittivities are relative and at fixed strain, for one domain with classical ions at 0 K, and have no part from moving walls, hopping defects or carriers. a, b and c are the conventional axes of the ideal rutile structure, as this cell deforms them. Where it shears them, values along a, b and c are along the three perpendicular directions that lie nearest to them. A mean is a third of the trace. A numerical range is for every force constant being 0.1 eV/Å² stiffer or softer, and a permittivity is given as over a value where a direction that carries a dipole is too flat to resolve. The permittivity between two fields is the change in electric displacement over the change in field, each applied to the relaxed cell. An axis's soft mode is the lowest transverse vibration that gives at least a tenth of the ions' permittivity along it, or else the one that gives most. Where several give about a tenth, a slight change in the forces can change which that is. A negative frequency is an imaginary one. A polar distortion is one that allows a polarisation which the ions on their ideal sites wouldn't, and may be only a dopant's off-centring. Shifts are from the nearest ideal sites, less the anions' mean shift. Their polarisation has no part from the electrons, and includes that of the atoms that move around a dopant or vacancy, which isn't ferroelectricity. Space groups hold within 0.012 Å, and coordinations are Hoppe's effective ones. A cell's framework is the bonds of the cations on Ti's sites, up to 1.3 times each one's mean length. The cell counts as its phase while it keeps most of the ideal framework's bonds, gains few others, and keeps roughly its shape, so it may be tilted, distorted, or rebuilt around a dopant.", "known_errors": ["Against measurements, where the first method is judged by marks that were set beforehand. In these checks alone, a cell with any polar distortion counts as having a 1/ε of 0, since none of the measured crystals is ferroelectric.", "1/ε of rutile, anatase, SnO₂ and GeO₂ at room temperature, in r²SCAN+rVV10, PBEsol and the LDA: 7 values are off by a mean 27%, 31% and 21%, or with signs −23%, −31% and −19% (mark 20%). That misses.", "1/ε of rutile, titanates and BaZrO₃ under 50 K, in r²SCAN+rVV10, PBEsol and the LDA: 6 values are off by a mean 32%, 49% and 31%, or with signs −27%, −49% and −2.7% (mark 20%). That misses.", "1/ε between undoped oxides or their axes, in r²SCAN+rVV10, PBEsol and the LDA: 20 changes are off by 23%, 24% and 26% of their mean size (mark 50%); the sign is right in 20, 20 and 20 of 20 (mark 80%). That passes. Scored again afterwards, with each polar cell's own permittivity: 20 changes are off by 24%, 26% and 26% of their mean size; the sign is right in 20, 19 and 20 of 20.", "SrTiO₃'s permittivity between ±1 MV/cm at room temperature, from a fit that is probably extrapolated, and which of two directions in rutile a field lowers more, in r²SCAN+rVV10, PBEsol and the LDA: 1 value is off by 39%, 54% and 17%, or with signs 39%, 54% and 17% (mark 30%); the sign is right in 1, 1 and 1 of 1 (mark 100%). That misses.", "Undoped oxides' soft modes at room temperature, in r²SCAN+rVV10, PBEsol and the LDA: 11 values are off by a mean 17%, 27% and 15%, or with signs −14%, −27% and −9% (mark 15%). That misses.", "Undoped oxides' lattice constants at room temperature, in r²SCAN+rVV10, PBEsol and the LDA: 12 values are off by a mean 0.2%, 0.3% and 1.2%, or with signs −0.2%, −0.3% and −1.2% (mark 0.5%). That passes.", "Undoped oxides' optical permittivity, which for the first method is PBEsol's on its structure, in r²SCAN+rVV10, PBEsol and the LDA: 7 values are off by a mean 15%, 16% and 15%, or with signs 15%, 16% and 15% (mark 10%). That misses.", "Undoped oxides' gaps, mostly optical ones, in HSE06, the dielectric-dependent hybrid, r²SCAN+rVV10, PBEsol and the LDA: 18 values are off by a mean 8%, 6%, 29%, 42% and 40%, or with signs −2.6%, 3.0%, −29%, −42% and −40% (mark 10%); 11 changes are off by 38%, 20%, 38%, 48% and 43% of their mean size (mark 50%); the sign is right in 10, 11, 10, 9 and 10 of 11 (mark 80%). That passes.", "No superlattice has a check against measurements.", "Undoped rutile TiO₂ is much too soft here. Its permittivity in r²SCAN+rVV10 is about 270 along a and 440 along c, against a measured 90 and 167 at room temperature, and 115 and 251 at 4 K (Samara and Peercy). So it probably turns polar too readily with strain or dopants. In PBEsol even the stress-free crystal distorts, by its vibration at (½, ½, ¼), which the real one doesn't.", "A ferroelectric cell's permittivity is that of one frozen domain. So a dopant or strain that makes it more polar can lower it here, and yet raise it at room temperature, by bringing the Curie point nearer. No such permittivity has a check against measurements.", "A finer k-mesh moved a soft mode's force constant by up to 0.1 eV/Å² in rutile, anatase and SrTiO₃, which is about 3% of a permittivity of 100, and 30% of one of 1,000. Equivalent axes can differ by as much. Four cases were repeated whole on finer meshes, which moved their gaps by under 1%.", "In the first 63 repeats in Quantum ESPRESSO, with other potentials, PBEsol's 1/ε differed by a median 3%. Soft crystals differed more: KTaO₃'s permittivity was about 330 here and 2,500 there, and BaO's 109 and 75.", "The learned potential slightly favours polar forms. Of the first 135 cells that were searched again from another seed, two ended lower, by 1 and 4 meV per formula unit. "], "doubts": ["Some of these results are doubtful; see the notes after them."], "static_permittivity_normal_to_the_layers": {"r²SCAN+rVV10": 40.5, "PBEsol": 40.1}, "principal_static_permittivities": {"r²SCAN+rVV10": [39.3, 65.4, 580], "PBEsol": [39.2, 60.9, 128]}, "optical_permittivity_along_a_b_c": {"PBEsol on the r²SCAN+rVV10 structure": [6.22, 6.39, 7.56], "PBEsol": [6.11, 6.27, 7.24]}, "normal to the layers": {"static_permittivity's_numerical_range": {"r²SCAN+rVV10": [40.0, 41.1], "PBEsol": [39.6, 40.7]}, "permittivity_between_fields_of_±1_MV_per_cm": {"r²SCAN+rVV10": 40.6, "PBEsol": 40.1}, "polarisation_gained_in_each_field_uC_per_cm2": {"r²SCAN+rVV10": [3.51, 3.51], "PBEsol": [3.47, 3.47]}, "energy_stored_in_each_field_J_per_cm3": {"r²SCAN+rVV10": [1.75, 1.75], "PBEsol": [1.73, 1.73]}}, "soft_mode_along_a_b_c_per_cm": {"r²SCAN+rVV10": [218, 180, 59], "PBEsol": [208, 194, 104]}, "its_share_of_the_ions'_permittivity": {"r²SCAN+rVV10": [0.54, 0.12, 0.92], "PBEsol": [0.46, 0.78, 0.44]}, "the_cell's_lowest_and_highest_optical_vibration_per_cm": {"PBEsol": [68, 791]}, "gap_eV": {"r²SCAN+rVV10": 2.3, "PBEsol": 2.05, "HSE06": 3.52, "dielectric-dependent hybrid": 3.3}, "dielectric-dependent_hybrid's_share_of_exact_exchange": 0.149, "space_group": {"r²SCAN+rVV10": "P2, with a polar distortion", "PBEsol": "P2, with a polar distortion", "LDA": "P2/m"}, "a_b_c_A": {"r²SCAN+rVV10": [4.633, 4.627, 3.013], "PBEsol": [4.648, 4.641, 3.012]}, "angles_deg": {"r²SCAN+rVV10": [90.0, 90.0, 90.1], "PBEsol": [90.0, 90.0, 90.1]}, "volume_per_formula_unit_A3": {"r²SCAN+rVV10": 32.29, "PBEsol": 32.48}, "polarisation_of_the_ions'_shifts_by_formal_charges_uC_per_cm2": {"r²SCAN+rVV10": 7.2, "PBEsol": 15.7}, "what_explains_them_in_r²SCAN+rVV10": {"by_element": {"Ti": {"shortest_bond_A": 1.919, "coordination": 6.0, "largest_shift_A": 0.08}, "Sn": {"shortest_bond_A": 2.025, "coordination": 6.0, "largest_shift_A": 0.0}, "O": {"largest_shift_A": 0.08}}, "framework's_bonds": {"ideal": 96, "lost": 0, "new": 0}, "valence_edge": {"elements'_shares": {"O": 0.99}}, "conduction_edge": {"elements'_shares": {"Ti": 0.89, "O": 0.07}}}, "changes": {"from": "rutile TiO₂, stress-free", "the gap, in eV": {"r²SCAN+rVV10": 0.09, "PBEsol": 0.18, "HSE06": 0.12, "dielectric-dependent hybrid": 0.3, "methods_agree_on_the_sign": "too close to tell"}}, "r²SCAN+rVV10_structure": {"cell_A": [[-0.003, 4.627, 6.026], [-0.003, 4.627, -6.026], [-9.266, 0.005, 0.0]], "fractional_positions": {"Ti": "0.1290 0.3710 0.7500; 0.3790 0.1210 0.7500; 0.6290 0.8710 0.7500; 0.8790 0.6210 0.7500; 0.0027 0.9977 0.5068; 0.2527 0.7477 0.5068; 0.5027 0.4977 0.5068; 0.7527 0.2477 0.5068; 0.0023 0.9973 0.9932; 0.2523 0.7473 0.9932; 0.5023 0.4973 0.9932; 0.7523 0.2473 0.9932", "Sn": "0.1240 0.3760 0.2500; 0.3740 0.1260 0.2500; 0.6240 0.8760 0.2500; 0.8740 0.6260 0.2500", "O": "0.0261 0.7781 0.8984; 0.0960 0.5980 0.6543; 0.2761 0.5281 0.8984; 0.1520 0.1540 0.8457; 0.3460 0.3480 0.6543; 0.5261 0.2781 0.8984; 0.5960 0.0980 0.6543; 0.7761 0.0281 0.8984; 0.2219 0.9739 0.6016; 0.4020 0.9040 0.8457; 0.4719 0.7239 0.6016; 0.6520 0.6540 0.8457; 0.8460 0.8480 0.6543; 0.7219 0.4739 0.6016; 0.9020 0.4040 0.8457; 0.9719 0.2239 0.6016; 0.0301 0.7821 0.4104; 0.1017 0.6038 0.1458; 0.2801 0.5321 0.4104; 0.1462 0.1483 0.3542; 0.3517 0.3538 0.1458; 0.5301 0.2821 0.4104; 0.6017 0.1038 0.1458; 0.7801 0.0321 0.4104; 0.2179 0.9699 0.0896; 0.3962 0.8983 0.3542; 0.4679 0.7199 0.0896; 0.6462 0.6483 0.3542; 0.8517 0.8538 0.1458; 0.7179 0.4699 0.0896; 0.8962 0.3983 0.3542; 0.9679 0.2199 0.0896"}}, "notes_on_the_results": {"doubts": ["The cell has a polar distortion in r²SCAN+rVV10 and PBEsol but not in the LDA, so their static permittivities lie on opposite sides of a polar instability.", "In r²SCAN+rVV10 and PBEsol the cell is polar, so its permittivity may be a frozen ferroelectric's, and far from that at room temperature."]}, "run_times": ["a search with the learned potential PET-MAD, 3 runs (24 to 48 atoms): 56 to 162 s each on 16 vCPUs (AMD EPYC).", "PBEsol relaxation in VASP, 2 runs (48 atoms): 618 to 624 s each on 32 vCPUs (AMD EPYC, Intel Xeon).", "PBEsol forces on displaced atoms in VASP, 4 runs (48 atoms): 1,645 to 3,474 s each on 32 vCPUs (AMD EPYC, Intel Xeon).", "r²SCAN+rVV10 relaxation in VASP, 2 runs (48 atoms): 1,566 to 2,129 s each on 32 vCPUs (AMD EPYC, Intel Xeon).", "PBEsol permittivity and Born charges by perturbation theory in VASP, 2 runs (48 atoms): 3,348 to 4,506 s each on 32 vCPUs (AMD EPYC, Intel Xeon).", "r²SCAN+rVV10 forces on displaced atoms in VASP, 6 runs (48 atoms): 1,195 to 2,254 s each on 32 vCPUs (AMD EPYC, Intel Xeon).", "r²SCAN+rVV10 relaxation under constant forces in VASP, 2 runs (48 atoms): 1,141 to 2,767 s each on 32 vCPUs (AMD EPYC).", "r²SCAN+rVV10 levels on a fine mesh in VASP (48 atoms): 1,628 s on 32 vCPUs (AMD EPYC).", "PBEsol relaxation under constant forces in VASP (48 atoms): 638 s on 32 vCPUs (AMD EPYC).", "PBEsol levels on a fine mesh in VASP, 2 runs (48 atoms): 825 to 1,009 s each on 32 vCPUs (AMD EPYC).", "LDA relaxation in VASP, 3 runs (48 atoms): 893 to 1,388 s each on 32 vCPUs (AMD EPYC).", "LDA forces on displaced atoms in VASP, 2 runs (48 atoms): 727 to 2,348 s each on 32 vCPUs (AMD EPYC).", "LDA permittivity and Born charges by perturbation theory in VASP (48 atoms): 6,958 s on 32 vCPUs (AMD EPYC).", "LDA relaxation under constant forces in VASP (48 atoms): 741 s on 32 vCPUs (AMD EPYC).", "LDA levels on a fine mesh in VASP (48 atoms): 613 s on 32 vCPUs (Intel Xeon).", "HSE06 single point in VASP, 3 runs (24 to 48 atoms): 648 to 2,180 s each on 32 vCPUs (AMD EPYC, Intel Xeon).", "dielectric-dependent hybrid single point in VASP (48 atoms): 1,449 s on 32 vCPUs (Intel Xeon).", "PBEsol relaxation in VASP, 6 runs (24 atoms): 154 to 585 s each on 16 vCPUs (AMD EPYC, Intel Xeon).", "PBEsol forces on displaced atoms in VASP, 9 runs (24 atoms): 512 to 931 s each on 16 vCPUs (AMD EPYC, Intel Xeon).", "r²SCAN+rVV10 relaxation in VASP, 3 runs (24 atoms): 811 to 1,492 s each on 16 vCPUs (AMD EPYC).", "PBEsol permittivity and Born charges by perturbation theory in VASP, 2 runs (24 atoms): 1,226 to 1,533 s each on 16 vCPUs (AMD EPYC).", "r²SCAN+rVV10 forces on displaced atoms in VASP, 4 runs (24 atoms): 730 to 854 s each on 16 vCPUs (Intel Xeon).", "LDA relaxation in VASP, 2 runs (24 atoms): 320 to 877 s each on 16 vCPUs (AMD EPYC).", "LDA forces on displaced atoms in VASP, 2 runs (24 atoms): 286 to 532 s each on 16 vCPUs (AMD EPYC, Intel Xeon).", "PBEsol levels on a fine mesh in VASP, 2 runs (24 atoms): 229 to 295 s each on 16 vCPUs (AMD EPYC, Intel Xeon)."]}